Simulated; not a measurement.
{"formula": "BiScIn2S6", "space_group": "P2_1/m", "property": "band gap", "method": {"name": "HSE06, without phonons or spin–orbit coupling, but for the values that name the coupling", "program": "dft", "known_error": "In our tests on 56 compounds of Tl, Pb or Bi, HSE06 without spin–orbit coupling missed the measured gap by 0.5 eV on average, and was usually too wide."}, "notes": ["HSE06's band edges were sought on its k-mesh, at points where the ground state's bands lie at or near their edges, and where its own levels pointed to a narrower gap. So a place that symmetry doesn't fix is usually taken from those bands, and is only rough.", "The change that spin–orbit coupling makes to the gap is from HSE06 made self-consistent with it.", "In our tests on 16 gaps under 4 eV, HSE06 with the coupling was 0.2 eV narrower than measured on average, and it can be 1 eV narrower in an ionic crystal.", "Coordinates of k are in the reciprocal axes of the conventional cell."], "caution": "The crystal's structure or ground state is in some doubt; see the notes after the results.", "values": {"band_gap_eV": 2.48, "gap_type": "indirect", "valence_top_at": "near k = (0.48, 0.14, −0.09)", "conduction_bottom_at": "near k = (0.48, 0.4, −0.34)", "least_direct_gap_eV": 2.71, "least_direct_gap_at": "near k = (0.27, 0, 0.27)", "band_gap_with_spin_orbit_eV": 2.15, "least_direct_gap_with_spin_orbit_eV": 2.31}, "structure": {"cell": {"a": 11.284, "b": 3.818, "c": 12.759, "beta": 115.91}, "sites": [["Bi", "2e", 0.2114, 0.25, 0.1094], ["Sc", "2e", 0.1802, 0.25, 0.6107], ["In", "2e", 0.5974, 0.25, 0.1416], ["In", "2e", 0.9804, 0.25, 0.752], ["S", "2e", 0.0183, 0.25, 0.3935], ["S", "2e", 0.2332, 0.25, 0.8258], ["S", "2e", 0.5734, 0.25, 0.9182], ["S", "2e", 0.6722, 0.25, 0.3698], ["S", "2e", 0.7435, 0.25, 0.7293], ["S", "2e", 0.9682, 0.25, 0.0921]], "relaxed_in": "r²SCAN+rVV10", "starting_structure": "a calculated one from the Open Quantum Materials Database"}, "ground_state": {"method": "r²SCAN+rVV10", "program": "dft", "energy_above_hull_meV_per_atom": 76, "band_gap_eV": 2.01, "band_gap_with_spin_orbit_eV": 1.75, "magnetic_order": "none"}, "notes_on_the_results": {"notes": ["The remaining notes are on the crystal's structure and ground state.", "The crystal's relaxation moved far from the starting structure."]}, "run_times": {"this_property": ["HSE06 single point with band energies, 2 runs (20 atoms): 29 s (15 k-points, bands at 5 k-points) and 42 s (18 k-points, bands at 13 k-points) on 16 vCPUs (AMD EPYC).", "HSE06+SOC single point with band energies (20 atoms, 15 k-points, bands at 5 k-points): 2.0 min on 32 vCPUs (AMD EPYC).", "Together these used 84 vCPU-minutes."]}}